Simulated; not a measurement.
{"formula": "MnCr3Te8", "space_group": "R-3m", "property": "Bader charges", "method": {"name": "r²SCAN+rVV10, with Bader's analysis of the density", "program": "our DFT code", "known_error": "In our tests on over 100 crystals, our DFT code's and VASP's mean charges of an element differed by 0.01 e in the median, and by about 0.3 e at most, in perchlorates, where our DFT code's match a calculation with all the electrons."}, "notes": ["A Bader charge is not an oxidation state: in a salt it's usually smaller, and in an alloy it also counts how the atoms share the space.", "Our own script averages the atoms' charges, and gives any maximum of the density on a bond between two like atoms of a non-metal or metalloid to those atoms.", "Electrons between the atoms, as in an electride, count as an atom's unless the density has a maximum there.", "The values leave out spin–orbit coupling.", "The remaining notes are on the crystal's structure and ground state.", "r²SCAN+rVV10 can give a metal moments that are too large, or that the real one lacks, and can choose the wrong order."], "values": {"mean_charges_e": {"Mn": 0.82, "Cr": 0.94, "Te": -0.45}, "mean_basin_volumes_Å3": {"Mn": 12.1, "Cr": 11.8, "Te": 34.2}}, "structure": {"cell": {"a": 7.603, "c": 19.224}, "sites": [["Mn", "3a", 0, 0, 0], ["Cr", "9e", 0.5, 0, 0], ["Te", "6c", 0, 0, 0.2514], ["Te", "18h", 0.1663, 0.8337, 0.0814]], "relaxed_in": "r²SCAN+rVV10", "starting_structure": "a calculated one from the Alexandria database"}, "ground_state": {"method": "r²SCAN+rVV10", "program": "our DFT code", "energy_above_hull_meV_per_atom": 20, "magnetic_order": "ferromagnetic"}, "repeats": [{"of": "Bader's analysis", "report": ["The program critic2 divided VASP's r²SCAN+rVV10 density of our DFT code's structure among the atoms by Bader's method.", "Bader charges, in e, as each element's mean: Mn +0.80, Cr +0.92 and Te −0.44."]}], "notes_on_the_results": {"notes": ["The remaining notes are on the crystal's structure and ground state.", "The crystal's relaxation began in space group C2/m with 12 atoms in the primitive cell, and ended within 0.03 Å of the higher symmetry of space group R-3m."]}, "run_times": {"this_property": ["Our DFT code, r²SCAN+rVV10 single point with Bader charges (12 atoms, 320 k-points, spin-polarised): 84 s on 16 vCPUs (AMD EPYC)."]}}